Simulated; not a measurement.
{"formula": "TeO2", "space_group": "C2/c", "property": "point defect", "of": {"defect": "Cr on Te's site"}, "method": {"name": "DD-RSH-CAM supercell at one k-point, with the atoms held where r²SCAN+rVV10 left them after a search in PBEsol, and corrected for its size", "program": "VASP 6.6.1, with our DFT code for the band gap and the permittivities, and pydefect 0.10.1 for the correction", "known_error": "Only four levels of V to Ni in semiconductors were checked, which were 0.5 eV from measured ones on average and up to 1.2."}, "notes": ["Charges from +2 to −4 were calculated, in a supercell of 48 atoms whose images lie 9.5 Å apart. There, at one mean-value k-point, away from Γ, VASP relaxed 43 defect structures with PBEsol, and then, with r²SCAN+rVV10, the best at each charge that the defect held. A relaxation stops, often at its first step in the second functional, once it is predicted to gain under 4 meV more in the first or 8 meV in the second, and that gain is counted. One that runs out of steps may have up to 50 meV left. The size correction (after Kumagai and Oba) uses a static permittivity of 5 to 21 by axis.", "Only the nearest neighbours are listed, so longer bonds may be left out.", "The remaining notes are on the crystal's structure and ground state.", "The gap in r²SCAN+rVV10 is typically 20 to 30% too narrow, by our tests."], "caution": "Some of these results are doubtful; see the notes after them.", "structure": {"cell": {"a": 7.236, "b": 4.925, "c": 5.256, "beta": 101}, "sites": [["Te", "4e", 0, 0.1785, 0.25], ["O", "8f", 0.1559, 0.0791, 0.6155]], "relaxed_in": "r²SCAN+rVV10", "starting_structure": "a calculated one from the Alexandria database"}, "values": {"host_band_gap_eV": 4.68, "stable_charges": [1, 0, -1, -3], "transition_levels": [{"charges": "+1/0", "above_valence_band_eV": 0.02, "below_conduction_band_eV": 4.66}, {"charges": "0/-1", "above_valence_band_eV": 1.04, "below_conduction_band_eV": 3.64}, {"charges": "-1/-3", "above_valence_band_eV": 4.29, "below_conduction_band_eV": 0.39}]}, "ground_state": {"method": "r²SCAN+rVV10", "program": "our DFT code", "energy_above_hull_meV_per_atom": 11, "magnetic_order": "none"}, "notes_on_the_results": {"notes": ["VASP then ran DD-RSH-CAM on seven of the defect's structures and on the perfect cell, with the atoms held. Those are the states that were stable in r²SCAN or might become so, with any other spin that lay lowest in PBEsol but that neither of the two could hold, and the hybrid hasn't tested any other charge. The valence-band top is the perfect cell's highest level, moved by r²SCAN's step from its k-point to the true top, and the gap of 4.7 eV is DD-RSH-CAM's by our DFT code. These values leave out spin–orbit coupling, which narrows the ground state's gap by 0.05 eV. DD-RSH-CAM's share of exact exchange falls from 100% at short range to 22% at long range, which is the inverse of the crystal's electronic permittivity, and is half way between at 0.4 Å.", "As the Fermi level rises through the gap, the defect's charge goes from +1 to 0, then −1, then −3. (+1/0) lies 0.02 eV above the valence-band top and 4.66 eV below the conduction-band bottom. (0/−1) lies 1.04 eV above the valence-band top and 3.64 eV below the conduction-band bottom. (−1/−3) lies 4.29 eV above the valence-band top and 0.39 eV below the conduction-band bottom. It takes more than one electron at once (negative U), and there the charge −2 lies 0.60 eV higher.", "Counting from the valence-band top, the study from r²SCAN+rVV10's energies, in HSE06's gap of 3.8 eV, has (+1/0) at 0.65 eV; (0/−1) at 1.54 eV; (−1/−3) at 3.46 eV. That puts (+1/0) 3.12 eV, (0/−1) 2.23 eV and (−1/−3) 0.31 eV below HSE06's conduction-band bottom.", "At a charge of +1, with one unpaired electron and 64% of the atoms' spin on one Cr, it has 4 O at 1.61 to 1.97 Å, where Te had 4 O at 1.92 to 2.09 Å, and lies 0.7 Å off the site, and one O atom has moved 0.9 Å towards the defect's site. At a charge of 0, with two unpaired electrons and 84% of the atoms' spin on one Cr, it has 5 O at 1.72 to 2.03 Å, where Te had 4 O at 1.92 to 2.09 Å, and lies 0.6 Å off the site, and one O atom has moved 0.8 Å off its site. At a charge of −1, with three unpaired electrons and 96% of the atoms' spin on one Cr, it has 5 O at 1.85 to 2.23 Å, where Te had 4 O at 1.92 to 2.09 Å, and lies 0.4 Å off the site. At a charge of −3, with three unpaired electrons and 96% of the atoms' spin on one Cr, it has 5 O at 1.84 to 2.09 Å, where Te had 4 O at 1.92 to 2.09 Å, and lies 0.7 Å off the site, and one O atom has moved 2.5 Å off its site.", "At a charge of −3, DD-RSH-CAM leaves a force of 1.7 eV/Å, net of any in the perfect cell, on an atom, so that state might gain up to some tenths of an eV by relaxing.", "At a charge of −4 at least one starting structure didn't settle, or rearranged the whole cell, and is left out. Where Cr has a partly filled d or f shell, its levels are less sure, since its structures and spins come from semilocal functionals, and a hybrid too can misplace such a shell.", "The level (+1/0) lies so near the valence-band top that the charge +1 may not be stable. In the study in r²SCAN, the last electron at a charge of −3 is bound hardly more deeply, if at all, than one that traps itself in the perfect crystal, which gains 0.29 eV with its self-interaction avoided. So it may belong or pass to the host, and that charge may not be stable. In our tests on nine oxides of Zn, Cd or main-group metals, DD-RSH-CAM's gap was always wider than the measured one, by 0.7 eV on average. So this gap may be too wide, and levels may lie nearer one edge or both than is given.", "The remaining notes are on the crystal's structure and ground state.", "The crystal lies 11 meV per atom above another structure of this formula, a measured one (COD 1530871) in space group P4_32_12, whose strongest bonds, judged by their lengths, form a three-dimensional network."]}, "run_times": {"this_property": ["Our DFT code, r²SCAN DFPT permittivity and Born charges with their ground state (6 atoms, 128 k-points, further k-points of its own for the field's response): 8 s on 16 vCPUs (AMD EPYC).", "Our DFT code, RPA@r²SCAN dielectric matrix at one q-point with its ground state (6 atoms, 9 k-points, 825 empty bands, 150 eV screening cutoff): 13 s on 4 vCPUs (AMD EPYC).", "Our DFT code, DD-RSH-CAM single point (6 atoms, 75 k-points): 25 s on 16 vCPUs (AMD EPYC).", "Our DFT code, DD-RSH-CAM's screened stand-in single point with band energies (6 atoms, 75 k-points, bands at 4 k-points): 34 s on 16 vCPUs (AMD EPYC).", "Our DFT code, r²SCAN single point, 2 runs (6 atoms): 4 s (128 k-points) and 5 s (400 k-points) on 4 vCPUs (AMD EPYC).", "Our DFT code, r²SCAN single point with band energies, 3 runs (6 atoms, 128 k-points): from 5 s (bands at 58 k-points) to 10 s (bands at 180 k-points) on 4 vCPUs (AMD EPYC), summing to 20 s.", "Our DFT code, HSE06 single point with band energies (6 atoms, 75 k-points, bands at 4 k-points): 20 s on 16 vCPUs (AMD EPYC).", "Our DFT code, r²SCAN single point with band energies (6 atoms, 192 k-points, bands at 4 k-points): 8 s on 4 vCPUs (AMD EPYC).", "Our DFT code, r²SCAN DFPT Γ-point phonons, permittivity and Born charges with their ground state (6 atoms, 128 k-points, further k-points of its own for the field's response): 16 s on 16 vCPUs (AMD EPYC).", "pydefect, finite-size charge corrections, 52 runs: 2 to 4 s each on 4 vCPUs, summing to 2.1 min.", "Its runs, timed or not, include those on the perfect crystal, and the semilocal search for the defect's structures."]}}